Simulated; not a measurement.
{"formula": "Sc3Ag8", "space_group": "C2/m", "property": "Bader charges", "method": {"name": "r²SCAN, with Bader's analysis of the density", "program": "our DFT code", "known_error": "In our tests on over 100 crystals, our DFT code's and VASP's mean charges of an element differed by 0.01 e in the median, and by about 0.3 e at most, in perchlorates, where our DFT code's match a calculation with all the electrons."}, "notes": ["Sites are numbered by element in the order of the structure's list, and are given only where an element's atoms differ by 0.05 e or more.", "A Bader charge is not an oxidation state: in a salt it's usually smaller, and in an alloy it also counts how the atoms share the space.", "Our own script averages the atoms' charges, and gives any maximum of the density on a bond between two like atoms of a non-metal or metalloid to those atoms.", "Electrons between the atoms, as in an electride, count as an atom's unless the density has a maximum there."], "structure": {"cell": {"a": 9.362, "b": 4.051, "c": 10.893, "beta": 104.49}, "sites": [["Sc", "2a", 0, 0, 0], ["Sc", "4i", 0.1033, 0, 0.6428], ["Ag", "4i", 0.1706, 0, 0.2721], ["Ag", "4i", 0.2749, 0, 0.9084], ["Ag", "4i", 0.3674, 0, 0.544], ["Ag", "4i", 0.4493, 0, 0.1778]], "relaxed_in": "r²SCAN", "starting_structure": "a calculated one from the Alexandria database"}, "values": {"mean_charges_e": {"Sc": 1.58, "Ag": -0.59}, "charges_of_unlike_sites_e": {"Ag1": -0.53, "Ag2": -0.54, "Ag3": -0.75, "Ag4": -0.56}, "mean_basin_volumes_Å3": {"Sc": 11.4, "Ag": 20.7}}, "ground_state": {"method": "r²SCAN", "program": "our DFT code", "energy_above_hull_meV_per_atom": 48, "magnetic_order": "none"}, "run_times": {"this_property": ["Our DFT code, r²SCAN single point with Bader charges (11 atoms, 480 k-points): 22 s on 16 vCPUs (Intel Xeon)."]}}